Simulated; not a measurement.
{"formula": "ZnInON", "space_group": "Pmc2_1", "property": "Seebeck coefficient against doping and temperature", "of": {"carriers": "electrons"}, "method": {"name": "Boltzmann equation at a constant relaxation time, on HSE06's bands with spin–orbit coupling, as our own script fitted them to its levels and r²SCAN's", "program": "The DFT code and BoltzTraP2 26.3.1", "known_error": "In our tests on 16 doped crystals with gaps under 1 eV in r²SCAN, it missed 66 measured coefficients by 20 μV/K in the median, and nine in ten by under 70."}, "notes": ["BoltzTraP2 interpolated the bands from 369 k-points that symmetry leaves distinct, and misses further points near the edges by about 2 meV.", "Each mass is that of one parabolic band with as many electrons and the same conductivity or Seebeck coefficient.", "The values without an axis are for grains of all orientations side by side.", "While one sign of carrier conducts, the coefficient depends on how the relaxation time changes with energy, and not on its length. The second set of values has scattering in proportion to the density of states, which in doped crystals missed measurements by more, nearly always falling short, and sometimes had the wrong sign.", "The highest power factor is sought among the dopings of 10¹⁷ to 10²¹ per cm³ that give the coefficient the carriers' own sign, and leave the Fermi level within 0.5 eV of the gap.", "Doping only moves the Fermi level in the static crystal's bands, which is crude at 10²¹ per cm³. Phonon drag and polarons are left out, and whether the crystal can be so doped or so heated isn't calculated.", "The remaining notes are on the crystal's structure and ground state.", "The gap of an oxide of Zn, Cd, In or tetravalent Sn in r²SCAN is often half the real one."], "caution": "Some of these results are doubtful; see the notes after them.", "structure": {"cell": {"a": 3.453, "b": 5.809, "c": 5.452}, "sites": [["Zn", "2a", 0, 0.1772, 0], ["In", "2b", 0.5, 0.332, 0.4863], ["O", "2a", 0, 0.1568, 0.619], ["N", "2b", 0.5, 0.3168, 0.0973]], "relaxed_in": "r²SCAN", "starting_structure": "a calculated one from the Open Quantum Materials Database"}, "values": {"net_doping_per_cm3": [1e+18, 1e+19, 1e+20, 1e+21], "seebeck_coefficient_microvolt_per_K": {"300 K": [-239, -86, -24, null], "600 K": [-330, -152, -48, null], "900 K": [-386, -200, -71, null]}, "seebeck_coefficient_with_scattering_by_density_of_states_microvolt_per_K": {"300 K": [-189, -51, -7, null], "600 K": [-273, -102, -15, null], "900 K": [-325, -142, -26, null]}, "seebeck_coefficient_by_axis_microvolt_per_K": {"a": {"300 K": [-239, -85, -23, null], "600 K": [-329, -150, -47, null], "900 K": [-383, -199, -70, null]}, "b": {"300 K": [-239, -85, -24, null], "600 K": [-330, -151, -47, null], "900 K": [-386, -200, -70, null]}, "c": {"300 K": [-239, -86, -24, null], "600 K": [-331, -153, -49, null], "900 K": [-388, -202, -72, null]}}, "conductivity_over_relaxation_time_1e18_per_ohm_m_s": {"300 K": [0.2, 1.8, 13, null], "600 K": [0.18, 1.7, 13, null], "900 K": [0.17, 1.6, 12, null]}, "conductivity_over_relaxation_time_by_axis_1e18_per_ohm_m_s": {"a": {"300 K": [0.18, 1.7, 12, null], "600 K": [0.17, 1.6, 12, null], "900 K": [0.16, 1.5, 11, null]}, "b": {"300 K": [0.2, 1.8, 13, null], "600 K": [0.19, 1.8, 13, null], "900 K": [0.17, 1.6, 13, null]}, "c": {"300 K": [0.21, 1.9, 14, null], "600 K": [0.19, 1.8, 14, null], "900 K": [0.18, 1.7, 14, null]}}, "undoped_seebeck_coefficient_microvolt_per_K": {"600 K": -665, "900 K": -438}, "undoped_seebeck_coefficient_with_scattering_by_density_of_states_microvolt_per_K": {"600 K": -871, "900 K": -563}, "undoped_seebeck_coefficient_by_axis_microvolt_per_K": {"a": {"600 K": -326, "900 K": -203}, "b": {"600 K": -891, "900 K": -580}, "c": {"600 K": -849, "900 K": -569}}, "undoped_conductivity_over_relaxation_time_1e18_per_ohm_m_s": {"600 K": 0.00019, "900 K": 0.012}, "undoped_conductivity_over_relaxation_time_by_axis_1e18_per_ohm_m_s": {"a": {"600 K": 0.00021, "900 K": 0.013}, "b": {"600 K": 0.00017, "900 K": 0.011}, "c": {"600 K": 0.00018, "900 K": 0.011}}, "undoped_carriers_of_each_sign_per_cm3": {"600 K": 900000000000000.0, "900 K": 6.1e+16}, "fermi_level_above_the_conduction_band_bottom_eV": {"300 K": [0.0, 0.11, 0.45, null], "600 K": [-0.06, 0.09, 0.44, null], "900 K": [-0.15, 0.06, 0.43, null]}, "conductivity_mass_in_electron_masses": {"300 K": [0.14, 0.16, 0.22, null], "600 K": [0.15, 0.16, 0.22, null], "900 K": [0.17, 0.17, 0.23, null]}, "seebeck_mass_in_electron_masses": {"300 K": [0.13, 0.14, 0.17, null], "600 K": [0.14, 0.14, 0.17, null], "900 K": [0.15, 0.15, 0.17, null]}, "highest_power_factor_over_relaxation_time_1e10_W_per_m_K2_s": {"300 K": 1.4, "600 K": 4.0, "900 K": 7.2}, "doping_at_that_power_factor_per_cm3": {"300 K": 4e+18, "600 K": 1e+19, "900 K": 3e+19}, "seebeck_coefficient_at_that_power_factor_microvolt_per_K": {"300 K": -135, "600 K": -134, "900 K": -133}, "gap_of_these_bands_eV": 1.1}, "ground_state": {"method": "r²SCAN", "program": "dft", "energy_above_hull_meV_per_atom": 51, "magnetic_order": "none"}, "notes_on_the_results": {"notes": ["The bands are r²SCAN's, corrected by a fit to HSE06's own levels at 56 k-points. Near the edges the fit misses a point that is left out of it by about 8 meV, on average.", "The bands have a gap of 1.10 eV, against a gap of 0.20 eV in r²SCAN with spin–orbit coupling.", "Within 0.3 eV of their bottom, the conduction bands have minima at Γ (one valley). Near the valence band's top the fit misses one of HSE06's own levels by 34 meV.", "The undoped values hang on the gap, and the coefficient above all on the assumption that electrons and holes have the same relaxation time. At 600 and 900 K they hold only for a perfect crystal, since a real one's defects can outnumber so few carriers. At 600 K the coefficient can be tens of μV/K off, since the sums count no state over 18 kT from the Fermi level. At 300 K the gap is too wide for the sums to give them.", "A null Seebeck coefficient at one doping is where the Fermi level would lie over 0.5 eV beyond the gap, which wasn't calculated."]}, "run_times": {"this_property": ["r²SCAN+SOC single point with band energies, 7 runs (8 atoms, 168 k-points): from 6 s (bands at 16 k-points) to 36 s (bands at 101 k-points) on 16 vCPUs, summing to 93 s.", "r²SCAN+SOC single point with band energies (8 atoms, 168 k-points, bands at 4 k-points): 18 s on 4 vCPUs (Intel Xeon).", "Gaussian-process model of a hybrid's correction to the bands, 3 runs: 4 to 5 s each on 4 vCPUs (Intel Xeon), summing to 13 s.", "HSE06+SOC single point with band energies, 2 runs (8 atoms, 54 k-points, light settings): 49 s (bands at 22 k-points) and 54 s (bands at 18 k-points) on 16 vCPUs (AMD EPYC).", "BoltzTraP2, band interpolation and Boltzmann transport (8 atoms, 12 bands, 369 irreducible k-points): 27 s on 4 vCPUs (Intel Xeon).", "BoltzTraP2, band interpolation and search for valleys (8 atoms, 12 bands, 369 irreducible k-points): 32 s on 4 vCPUs (Intel Xeon).", "Together these used 58 vCPU-minutes."]}}